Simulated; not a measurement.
{"film": "amorphous In–Ga–Zn oxide (In:Ga:Zn = 3:1:2)", "defect": "one or two trapped holes", "series": "Trapped holes in amorphous In–Ga–Zn oxide (In:Ga:Zn = 3:1:2), from site to site", "method": "Plane-wave PAW DFT in our DFT code, at the one k-point (¼, ¼, ¼) and at the film's own fixed lattice. r²SCAN found the structures, with the middle of a smooth cutoff at 330 eV in the searches and then at 540 eV. HSE06, DD-PBE0 and HISS are single points at those structures, at 510 eV. DD-PBE0 has 1/ε∞ = 0.26 of exact exchange, by the film's calculated ε∞, and HISS is a double range-separated hybrid. An even number of electrons was relaxed without spin, and then tested for a lower magnetic state in r²SCAN, but not in the hybrids. \"HSE06, relaxed\" is no single point, but has each structure converged again in HSE06. At each charge DFT relaxed starting structures about the site. Where a first round of those gave a form of the wanted sort, with an even number of electrons, a learned potential proposed more. The lowest form of that sort was taken, which needn't be the lowest in the cell. Where hops were searched, it then settled, step by step, into any lower minimum that it reaches with its charge kept, either over less than 0.2 eV or, if that minimum is no hop away, by a way no higher than its lowest hop. The film wasn't annealed about it. No atom comes or goes, and charge 0 is the perfect film. At +2 two O are bonded, as a peroxide. The first starts lay within about 3.5 Å of the chosen O, and were followed wherever they relaxed to. At +1 one hole is trapped, within 4.2 Å of the chosen O, and may lie on other atoms. A single hole counts as trapped if two atoms have at least 0.45 of its spin in r²SCAN, by Hirshfeld's moments. r²SCAN tends to spread a hole, and to distort the film too little about it. It may find none where a hybrid would, and the hybrids' single points may bind one too weakly. That, or a missed form, would make the correlation energy U too low. So a hole was also relaxed in HSE06 directly, with the metals pushed back from one O near the defect, and the spin set there. It began from r²SCAN's lowest minimum, or from the form with no hole, and r²SCAN's starts may include its result. In \"HSE06, relaxed\", levels and comparisons between sites take the lower of the two forms, unless that hole went over 4.2 Å away. Where it's over 0.1 eV the lower, those comparisons leave out the other methods' values that involve this charge, as a film's means always do. They leave out those values in every method where HSE06's hole didn't stay at the defect, and r²SCAN's lies over 0.2 eV above one that spread or went elsewhere. A formation energy has the Fermi level at the same method's conduction edge and has Kumagai and Oba's correction for a charge's images. A level (q/q′) is the Fermi level at which those charges' lowest forms tie. Unless they say otherwise, levels are counted from the same method's conduction edge in the perfect cell, with its atoms at rest, so a positive one is in the band. The valence edge is that cell's highest filled level, and a level under it means that the holes would rather be in the band. Two charges' forms may lie at different places, and what is calculated from both then includes the energy of that move. The edges are from a 2×2×2 mesh through Γ. Electrons that spread over more than a quarter of the atoms are the band's, and give no value. Atoms' charges and spins, lengths and harmonic wavenumbers are r²SCAN's, the last with all but the defect's own atoms held. A free energy adds the ideal gases, those atoms' modes and an O₂'s spin states, less the chosen O's three modes for each O of the film that those atoms include or replace, and no other change in the film's vibrations or edges. To see whether the glass itself had relaxed, each of r²SCAN's forms was undone and relaxed, which can miss a gain. A form one hop away wasn't, and may include one. It's the end of a hop that was recorded, and others may end lower. In, Ga and Zn count as bonded to O, F or N within 2.65, 2.35 and 2.5 Å, and to Cl within 0.35 more. Two anions are bonded within 2.1 Å, or 2.3 with Cl. A metal's count of O leaves out an added O₂. Its bond to O is broken or made if it passes that length by 0.15 Å on both sides. Coordinates are in Å from the middle of the defect's anions, or from the O that has most of a lone hole, as are a form's distances to the chosen site and to other forms. The film's change leaves out any atom that is added or taken out, with its bonds.", "film's_making": "The film is modelled by 7 cubic, periodic and stoichiometric cells of 168 atoms, with no surface and no hydrogen of their own. A learned potential cooled each from a melt, at 10 K/ps from 1,900 to 700 K, at no pressure. 1 more of this film's cells was dropped for beginning to crystallise. r²SCAN relaxed the cells to zero pressure, though a cube keeps a shear stress of about 1 GPa, and aged them: it put a vacancy (neutral, and +2) or a proton at each O, or a hydride beside each metal atom, relaxed, undid that and relaxed again, and kept any form that was over 0.04 eV lower with no O–O or metal–metal bond. A wider search can still find lower ones. A sputtered or ALD film isn't made so, and its structure may differ.", "known_errors": "At 30 sites of ten such defects in three compositions, r²SCAN's search was repeated with up to twice the starts and other random shakes. Of their 55 forms, 51 kept their energy within 0.05 eV. The other four differed by 0.3 to 0.5 eV (20 to 35% of r²SCAN's mean gap), two each way, so a search can miss a lower form. In cells four times as large, relaxed again in r²SCAN at the lower cutoff and with no new search, 55 formation energies moved by 0.13 eV, and 39 levels by 0.12 (root mean squares; both about 9% of that gap). Those of charged added O, of two holes and of two trapped electrons moved by up to 0.5. One lone hole spread further there. At the same structures, 16 r²SCAN levels differed in VASP by 0.04 eV, and 47 formation energies by 0.08 (root mean squares; 3 and 6% of that gap). From each method's conduction edge, 27 two-electron levels of added O, and of N, F or Cl in an O's place, lay on average 0.60 eV higher in r²SCAN than in the RPA with G₀W₀'s edge, and 0.42 higher in HSE06 (20 and 14% of G₀W₀'s gap). DD-PBE0's and HISS's differed from the RPA's by 2 and 4% of it (root mean squares).", "lab_check": "No energy or level of this defect in an amorphous film was compared with a measurement, so those and their trends with composition are unchecked. We found no sound measured energy of a peroxide of In, Ga or Zn. In crystals, the enthalpies of making Li₂O₂, SrO₂ and BaO₂ from their metals' oxides and O₂ were compared with measured ones, at 298 K and with r²SCAN's harmonic modes. HSE06's were too high by 0.29 eV for each added O (a root mean square; 49% of their size), which misses our bar of 0.2 eV, DD-PBE0's by 49%, HISS's by 41% and r²SCAN's by 27%. HSE06's changes between metals were off by 17% of the measured changes, within our bar of 50%. In crystalline β-Ga₂O₃ a spin resonance is put down to a hole that traps itself on one O, though that is disputed. r²SCAN's search found none there, which is a miss. HSE06's direct relaxation was added after that, and so doesn't count, but traps one, with its level 0.14 eV (3% of the gap) over the valence edge. HSE06's gap of amorphous InGaZnO₄ is 21% under measured ones, and DD-PBE0's and HISS's are 8 to 9% over.", "cell": {"atoms": "In36 Ga12 Zn24 O96", "side_Å": 12.87, "film's_density_g/cm³": 6.19}, "site": "cell 2, site 162, an O that was chosen for having the largest share of its cell's highest filled level in r²SCAN", "that_O_in_the_perfect_film": {"its_metals_(and_how_many_O_each_has)": "Ga at 1.86 Å (5 O), Zn at 1.98 Å (4 O), Zn at 2.16 Å (5 O), In at 2.21 Å (5 O)", "Bader_charge_e": -1.3, "electron's_potential_energy_over_the_mean_at_O_eV": 0.32, "atoms_within_3.5_Å_of_it_xyz": "O 0.00 0.00 0.00; Ga 1.58 0.96 0.23; Zn -0.72 0.12 1.84; Zn 0.69 -1.04 -1.76; In -1.79 0.82 -1.01; O -1.88 1.54 1.00; O 2.43 -0.36 -1.07; O -0.54 0.51 -2.64; O 0.57 -2.04 2.14; O 0.94 2.36 1.65; O 1.96 2.29 -0.97; O -2.12 -1.32 1.98; O 2.82 0.28 1.51; O 0.45 -3.05 -1.21; O -3.21 -0.88 -0.84"}, "cell's_gap_eV": {"r²SCAN": 1.08, "HSE06": 2.16, "DD-PBE0": 2.94, "HISS": 3.06, "HSE06, relaxed": 2.2}, "calculated_static_permittivity_in_the_correction": 13.9, "charges": [{"charge": "+2", "starting_structures": "48, of which 3 shared their charge with a band, or had no bond to hold it", "it_is": "a peroxide ion", "bonds": ["O–O at 1.504 Å"], "its_anions": [{"atom": "O", "its_metals_(and_how_many_O_each_has)": "Zn at 1.95 Å (5 O), Zn at 2.11 Å (4 O)", "Bader_charge_e": -0.68}, {"atom": "O", "its_metals_(and_how_many_O_each_has)": "Ga at 1.87 Å (4 O), Zn at 2.10 Å (5 O)", "Bader_charge_e": -0.76}], "from_the_chosen_site_Å": 1.0, "film's_change": {"furthest_move": "O by 1.20 Å", "move_over_0.5_Å": "2 O, 1 Zn and 1 Ga", "bonds_broken": "1 In–O and 2 Zn–O"}, "atoms_within_3.5_Å_xyz": "O 0.51 -0.46 -0.31; O -0.51 0.46 0.31; Ga 0.78 1.72 0.79; Zn -0.52 -1.10 -1.84; Zn 2.42 -0.79 0.51; Zn -1.59 0.24 2.11; O 1.98 0.72 1.77; O -1.49 0.64 -2.37; O 1.31 2.45 -0.79; O -0.51 -1.63 2.37; In -2.75 1.21 -0.89; O -0.64 -2.93 -1.00; O -2.60 1.73 1.15; O 1.97 -2.27 1.60; In 0.11 -3.27 1.13", "its_own_atoms'_wavenumbers_cm⁻¹": [811, 547, 513, 364, 238, 175], "formation_energy_eV": {"r²SCAN": 2.18, "HSE06": 2.46, "DD-PBE0": 3.14, "HISS": 3.32, "HSE06, relaxed": 2.58}, "of_which_the_images'_correction_in_r²SCAN_eV": 0.36}, {"charge": "+1", "starting_structures": "11, of which 7 spread the hole over many atoms", "atoms_with_at_least_0.1_of_the_hole's_spin": [{"atom": "O", "its_metals_(and_how_many_O_each_has)": "Zn at 1.99 Å (5 O), Zn at 2.01 Å (4 O), Zn at 2.11 Å (5 O)", "Bader_charge_e": -0.9, "spin": 0.64}, {"atom": "O", "its_metals_(and_how_many_O_each_has)": "In at 2.09 Å (5 O), In at 2.12 Å (6 O), In at 2.16 Å (6 O)", "Bader_charge_e": -1.17, "spin": 0.24, "from_the_first_Å": 2.32}], "from_the_chosen_site_Å": 2.9, "film's_change": {"furthest_move": "O by 0.42 Å", "bonds_broken": "1 In–O and 1 Ga–O"}, "atoms_within_3.5_Å_xyz": "O 0.00 0.00 0.00; Zn -1.90 -0.44 -0.41; Zn 1.03 -0.54 1.64; Zn 1.47 1.49 -0.24; O 0.75 -1.87 -1.16; O 2.65 0.03 0.68; Ga -1.00 1.84 1.80; O -0.40 2.75 0.32; O -2.38 0.70 1.34; In 0.49 -0.47 -2.78; O 1.30 1.40 -2.21; O 0.31 0.95 2.80; O -1.56 -0.72 -2.59; O -2.09 -2.42 0.17; In 2.80 -1.68 -0.66; O 0.45 -2.03 2.62; O -3.03 1.12 -1.27", "formation_energy_eV": {"r²SCAN": 1.06, "HSE06": 1.4, "DD-PBE0": 1.74, "HISS": 1.85, "HSE06, relaxed": 1.48}, "of_which_the_images'_correction_in_r²SCAN_eV": 0.09, "the_hole_as_it_relaxed_in_HSE06_directly,_with_that_method's_lengths_and_spins": {"atoms_with_at_least_0.1_of_the_hole's_spin": [{"atom": "O", "its_metals_(and_how_many_O_each_has)": "Zn at 2.01 Å (5 O), Zn at 2.03 Å (4 O), Zn at 2.14 Å (5 O)", "spin": 0.72}, {"atom": "O", "its_metals_(and_how_many_O_each_has)": "In at 2.08 Å (5 O), In at 2.11 Å (6 O), In at 2.14 Å (6 O)", "spin": 0.19, "from_the_first_Å": 2.34}], "from_the_chosen_site_Å": 2.87, "from_the_other_charges'_forms_Å": {"+2": 1.9}, "film's_change": {"furthest_move": "O by 0.41 Å", "bonds_broken": "1 In–O and 1 Ga–O"}, "formation_energy_eV": {"HSE06, relaxed": 1.48}}}], "between_the_charges'_forms_in_r²SCAN_Å": {"+2 and +1": 2.0}, "levels_from_the_conduction_edge_eV": {"(+2/0)": {"r²SCAN": -1.09, "HSE06": -1.23, "DD-PBE0": -1.57, "HISS": -1.66, "HSE06, relaxed": -1.29}, "(+2/+1)": {"r²SCAN": -1.12, "HSE06": -1.06, "DD-PBE0": -1.41, "HISS": -1.47, "HSE06, relaxed": -1.1}, "(+1/0)": {"r²SCAN": -1.06, "HSE06": -1.4, "DD-PBE0": -1.74, "HISS": -1.85, "HSE06, relaxed": -1.48}}, "those_levels_over_the_valence_edge_eV": {"(+2/0)": {"r²SCAN": -0.01, "HSE06": 0.93, "DD-PBE0": 1.37, "HISS": 1.4, "HSE06, relaxed": 0.91}, "(+2/+1)": {"r²SCAN": -0.04, "HSE06": 1.09, "DD-PBE0": 1.54, "HISS": 1.59, "HSE06, relaxed": 1.1}, "(+1/0)": {"r²SCAN": 0.02, "HSE06": 0.76, "DD-PBE0": 1.2, "HISS": 1.21, "HSE06, relaxed": 0.72}}, "correlation_energy_U,_the_second_electron's_level_less_the_first's_eV": {"r²SCAN": 0.06, "HSE06": -0.33, "DD-PBE0": -0.33, "HISS": -0.38, "HSE06, relaxed": -0.37}, "notes": ["In r²SCAN the level (+2/0) is under the valence edge, so that charge's holes would rather be in the band.", "In r²SCAN the level (+2/+1) is under the valence edge, so that charge's holes would rather be in the band."], "note_on_the_runs": "A run of rough relaxations has up to four, with the time of all and the steps of the longest.", "run_times": ["rough r²SCAN relaxations of a search, in our DFT code, 32 runs (168 atoms): 81 to 1,100 s each on 4 vCPUs (AMD EPYC, Intel Xeon).", "relaxations with a learned potential, and not DFT (168 atoms): 8 s on one shared H100.", "r²SCAN relaxation and single point, in our DFT code, 3 runs (168 atoms): 182 to 514 s each on 8 vCPUs (AMD EPYC, Intel Xeon).", "single points in HSE06, DD-PBE0, HISS, with the search for lower states, in our DFT code, 2 runs (168 atoms): 41 to 90 s each on one H100.", "HSE06 relaxation and single point, in our DFT code, 3 runs (168 atoms): 30 to 59 s each on one H100.", "r²SCAN force constants by finite differences, in our DFT code, 2 runs (168 atoms): 515 to 686 s each on 8 vCPUs (Intel Xeon).", "rough r²SCAN relaxations of a search, in our DFT code (168 atoms): 39 s on 8 vCPUs (AMD EPYC).", "single points in HSE06, DD-PBE0, HISS, with the search for lower states, in our DFT code (168 atoms): 58 s on one H200.", "HSE06 relaxation and single point, in our DFT code (168 atoms): 33 s on one H200.", "single points in r²SCAN, HSE06, DD-PBE0, HISS, with the search for lower states, in our DFT code (168 atoms): 122 s on one H200.", "single points in HSE06, with the search for lower states, in our DFT code (168 atoms): 47 s on one H200."]}